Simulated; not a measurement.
{"formula": "LaYO3", "space_group": "C2", "property": "band gap under pressure", "method": {"name": "r²SCAN, from cells of slightly less and more volume with the shape and atoms relaxed, at 0 K", "program": "dft", "known_error": "In our tests of r²SCAN on nine mostly stiff crystals without moments, the gap's dE/d ln V was on average 1.0 eV from the measured one and its dE/dP 7 meV per GPa, though a soft crystal's error per GPa can be many times that."}, "notes": ["The remaining notes are on the crystal's structure and ground state.", "The gap in r²SCAN is typically 20 to 30% too narrow, by our tests."], "caution": "Some of these results are doubtful; see the notes after them.", "values": {"gap_slope_with_pressure_meV_per_GPa": 6.0, "gap_slope_with_log_volume_eV": -0.77, "least_direct_gap_slope_with_log_volume_eV": -1.88, "hydrostatic_bulk_modulus_GPa": 130}, "structure": {"cell": {"a": 15.567, "b": 10.954, "c": 11.018, "beta": 134.92}, "sites": [["La", "2a", 0, 0, 0], ["La", "2a", 0, 0.4953, 0], ["La", "4c", 0.0269, 0.7777, 0.7741], ["La", "4c", 0.0336, 0.278, 0.2872], ["La", "4c", 0.2481, 0.0284, 0.9665], ["Y", "2b", 0, 0.0614, 0.5], ["Y", "2b", 0, 0.559, 0.5], ["Y", "4c", 0.2437, 0.7788, 0.7382], ["Y", "4c", 0.2484, 0.2778, 0.7458], ["Y", "4c", 0.2487, 0.5279, 0.5343], ["O", "4c", 0.1081, 0.9092, 0.6978], ["O", "4c", 0.1137, 0.411, 0.5221], ["O", "4c", 0.1156, 0.6517, 0.0206], ["O", "4c", 0.1182, 0.1801, 0.7449], ["O", "4c", 0.1216, 0.1498, 0.2201], ["O", "4c", 0.122, 0.6713, 0.4853], ["O", "4c", 0.1276, 0.3681, 0.995], ["O", "4c", 0.1301, 0.8788, 0.2712], ["O", "4c", 0.1473, 0.6387, 0.769], ["O", "4c", 0.1534, 0.1329, 0.5233], ["O", "4c", 0.1536, 0.9119, 0.0278], ["O", "4c", 0.1591, 0.4181, 0.2934]], "relaxed_in": "r²SCAN", "starting_structure": "a guess, made by putting other elements into another crystal's structure, and relaxing or resizing it with learned potentials"}, "ground_state": {"method": "r²SCAN", "program": "dft", "energy_above_hull_meV_per_atom": 29, "band_gap_eV": 3.79, "magnetic_order": "none"}, "notes_on_the_results": {"notes": ["With 2% less and more volume (steps of 0.02 in ln V), and the shape and atoms relaxed, the pressure changes by +2.71 and −2.48 GPa, which is a bulk modulus of 130 GPa. Each 1% of volume changes a by 0.34%, b by 0.34% and c by 0.34%, and the angles too.", "The r²SCAN gap changes by +14 meV when squeezed and by −17 meV when stretched, so dE/d ln V is −0.77 eV and dE/dP is 6.0 meV per GPa.", "The least direct gap changes by +36 meV when squeezed and by −39 meV when stretched, so its dE/d ln V is −1.88 eV and its dE/dP is 14.5 meV per GPa.", "A slope of under 1 eV in the volume is within the method's error, so even its sign is unsure.", "The remaining notes are on the crystal's structure and ground state.", "Another structure of this formula, one from the Materials Project in space group Pnma, lies 13 meV per atom below the crystal."]}, "run_times": {"this_property": ["r²SCAN relaxation in a fixed cell, 7 runs (40 atoms, 4×4×4 k-mesh): from 75 s (3 steps) to 1.8 min (4 steps) on 16 vCPUs (AMD EPYC), summing to 10 min.", "r²SCAN single point with band energies, 3 runs (40 atoms, bands at 49 k-points): from 51 s to 56 s (both of those: 16 k-points) on 16 vCPUs (AMD EPYC), summing to 2.7 min.", "Together these used 3.5 vCPU-hours."]}}